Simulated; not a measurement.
{"material": "amorphous Ta₅₀Si₄₃Ti₇ oxide", "nominal_atomic_percent": {"O": 69.23, "Si": 13.23, "Ta": 15.38, "Ti": 2.15}, "how_its_cells_were_made": "The learned potential PET-MAD-S 1.6 cooled 6 melts of about 101 atoms (starting temperature 4200 to 4500 K) at 92 to 99 K/ps, with its pressure corrected to DFT's, to 45% of their starting temperature, and then to 300 K in a few ps. VASP, in r²SCAN+rVV10 without spin, then relaxed each glass's atoms and volume at 0 K. Springs kept the hot anions from pairing. So fast a quench leaves more disorder than a real glass has, and the composition may really crystallise or unmix.", "cell": "Number 1 of 6. One cell's values scatter about the glass's.", "atoms_in_the_cell": {"O": 70, "Si": 13, "Ta": 16, "Ti": 2}, "structure": {"method": "A learned potential's quench, last relaxed in r²SCAN+rVV10 by our DFT code.", "cubic_cell_side_angstrom": 11.343, "positions_angstrom": {"O": [[4.61, 1.18, 8.15], [1.31, 9.73, 6.64], [3.43, 1.36, 5.59], [10.1, 1.36, 2.4], [8.96, 2.91, 7.01], [9.74, 8.18, 0.14], [4.87, 7.72, 1.87], [8.89, 6.05, 2.39], [3.75, 10.33, 3.68], [0.04, 3.61, 2.37], [3.15, 7.63, 7.42], [4.47, 9.38, 11.19], [0.96, 2.46, 4.9], [0.38, 7.92, 1.79], [0.37, 7.11, 7.18], [2.1, 4.15, 3.47], [6.83, 6.56, 3.89], [1.52, 5.02, 8.51], [1.12, 8.26, 4.36], [7.65, 9.13, 7.97], [1.2, 1.26, 7.14], [3.67, 8.05, 5.08], [11.1, 0.08, 5.18], [6.96, 0.02, 6.75], [6.78, 7.25, 0.14], [8.84, 5.39, 11.12], [9.62, 10.67, 7.2], [2.87, 0.45, 10.03], [0.11, 6.01, 3.69], [0.81, 2.12, 0.72], [6.92, 3.63, 0.35], [8.23, 3.49, 9.46], [2.55, 9.16, 9.55], [5.12, 5.14, 2.34], [8.13, 0.22, 9.06], [8.02, 5.01, 6.14], [1.22, 10.21, 0.16], [10.27, 5.3, 8.38], [0.57, 10.81, 9.02], [7.39, 1.13, 0.34], [10.63, 10.18, 2.61], [2.33, 6.03, 5.65], [5.49, 1.99, 1.9], [3.37, 6.98, 11.06], [7.73, 8.52, 2.14], [5.99, 9.1, 4.48], [8.57, 10.11, 4.29], [2.99, 4.4, 0.9], [8.6, 1.46, 4.6], [7.14, 4.13, 3.88], [6.29, 2.54, 6.16], [9.58, 2.97, 0.37], [5.7, 10.63, 1.93], [3.0, 1.6, 2.48], [9.67, 4.05, 4.36], [0.12, 4.67, 6.21], [5.64, 0.81, 4.39], [5.01, 7.91, 9.23], [8.98, 7.36, 4.83], [2.56, 3.42, 6.77], [4.11, 5.09, 7.86], [2.44, 6.69, 2.61], [7.19, 9.71, 10.98], [5.05, 1.89, 10.66], [4.9, 5.17, 4.98], [9.87, 10.83, 0.08], [3.12, 3.03, 9.33], [5.84, 7.23, 6.66], [4.55, 10.35, 6.21], [7.51, 6.08, 8.61]], "Si": [[10.71, 2.45, 1.4], [2.84, 4.12, 8.18], [8.39, 3.83, 11.04], [6.16, 2.18, 0.47], [0.98, 7.26, 3.12], [0.32, 5.53, 7.55], [4.43, 9.45, 4.86], [3.91, 1.62, 9.55], [8.07, 10.71, 7.69], [5.91, 5.22, 3.73], [2.07, 2.09, 6.02], [3.76, 8.32, 10.2], [1.83, 10.55, 10.02]], "Ta": [[4.62, 0.57, 2.92], [2.06, 3.13, 1.91], [8.49, 6.95, 0.77], [1.77, 7.92, 6.16], [0.16, 11.05, 7.15], [3.76, 6.2, 1.45], [0.3, 4.21, 4.36], [7.92, 3.0, 5.41], [6.56, 7.63, 8.26], [9.84, 0.14, 3.88], [8.63, 4.58, 7.94], [5.21, 0.82, 6.36], [7.67, 8.48, 4.01], [5.95, 9.03, 0.97], [10.97, 9.51, 0.94], [4.06, 6.24, 6.33]], "Ti": [[8.2, 11.16, 10.8], [8.65, 5.66, 4.17]]}}, "density": {"method": "The volume that VASP's r²SCAN+rVV10 gave after the learned potential's quench.", "known_error": "It was 4% from the measured density (root mean square) in 45 oxide glasses and dense films.", "g_per_cm3": 5.09}, "thermal_conductivity": {"method": "Calculated by the harmonic theory of Allen and Feldman, in r²SCAN+rVV10 without spin, by our plane-wave PAW DFT code. That relaxed the cell's atoms again at its volume, to 0.003 eV/Å, and found its force constants by perturbation theory, at 500 eV and Γ. They were interpolated to 4×4×4 wavevectors, with the long-ranged forces of the Born charges. A mode's diffusivity sums its couplings to the others by the heat flux, and we gave that sum's delta function a Gaussian's standard deviation of 1.2 meV, which is four spacings of the lower half of the modes. The modes have Bose–Einstein statistics, and the structure is frozen at every temperature. Anharmonicity, the long free paths of sound waves, any electrons' heat and a film's interfaces are left out.", "known_error": "It usually reads low, and it failed its check on films. For about 55 bulk oxide glasses at room temperature, it gave a median 0.8 of the measured value, and 0.65 to 1.1 for eight in ten. About a quarter of those were measured as diffusivities, which we multiplied by our own heat capacities. For 19 oxide and nitride films the median was 0.8 too, but that range was 0.5 to 1.6, and it predicted the changes between one laboratory's films no better than assuming none. In–Zn and In–Ga–Zn oxides read 0.45 to 0.75, and no oxide of Hf or Zr could be checked. Other temperatures are nearly unchecked, and the cold values can be much lower still, as Si₃N₄'s was at 100 K.", "at_300_k_w_per_m_k": 0.61, "along_x_y_and_z_at_300_k_w_per_m_k": [0.643, 0.641, 0.546], "by_temperature_w_per_m_k": {"100 K": 0.336, "150 K": 0.44, "200 K": 0.513, "250 K": 0.567, "300 K": 0.61, "400 K": 0.671, "500 K": 0.71, "600 K": 0.735}}, "dielectric_response": {"method": "Perturbation theory in r²SCAN+rVV10 by our DFT code, on a shifted 2×2×2 mesh, with the ions' part from the harmonic modes at Γ. One soft mode can dominate that part in a cell.", "known_error": "These weren't themselves checked against measurements. In 356 oxide cells both constants were a median 2% above those of a method in VASP, whose static constant erred by about 25% against measured oxides. That one was 1.6 to 1.8 times too high for five of nine films with much La or Zr, and only 0.4 to 0.6 of the four highest measured constants, those of Nb₂O₅, SrTa₂O₆, LaLuO₃ and a bismuth borate.", "electronic_dielectric_constant": 3.26, "static_dielectric_constant": 9.1, "mean_born_charges_e": {"O": -2.1, "Si": 3.86, "Ta": 5.53, "Ti": 4.35}}, "run_times": ["r²SCAN+rVV10 relaxation, perturbation theory with a field and Allen–Feldman sums in our DFT code (101 atoms): 528 s on 16 vCPUs (AMD EPYC)."]}